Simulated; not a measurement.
{"material": "amorphous Ta₀.₇Ga₀.₃O₂.₂ on GaN", "family": "amorphous insulators on GaN and silicon carbide", "design": {"channel": "GaN", "host": "Ta", "guest": "Ga", "share": 0.3, "nitrogen": 0}, "what": "one cell of amorphous Ta₀.₇Ga₀.₃O₂.₂", "formula": "Ga9Ta21O66", "method": "Quenched from the melt with the learned potential PET-MAD, which also gave the vibrations, and relaxed with its cell in r²SCAN (our DFT code). The gap with vibrations is from one snapshot, so its difference from the gap at rest is noisy. A gap is at Γ. It passes over one filled level for every 20 anions, and up to as many empty ones that are spread over fewer than ten atoms. The optical permittivity is from r²SCAN in VASP.", "check_against_measurements": {"summary": "Barriers for holes were compared with 18 photoemission values from three groups, mostly of simple oxides on GaN. A change of insulator within one group's values was 0.63 eV off, against 1.03 eV for predicting no change, but among the metal oxides alone it was hardly better than predicting no change. Barriers for electrons failed the same check (1.6 eV off, no better than no change), and oxynitrides, the interface's own dipole and the other properties are unchecked.", "properties": {"barrier for holes": {"bar": "missed, with an error in a change of 0.63 eV, where 0.5 was allowed and predicting no change gives 1.03", "least_change_taken_as_resolved": "0.65 eV"}}, "failed": {"barrier for electrons": "an error in a change of 1.63 eV, against a bar of 0.50 and 1.60 for predicting no change"}}, "known_limit": "Against 12 measured cases on GaN and SiC, ten of this method's conduction edges were within about 0.8 eV, as often high as low. MgO's was about 3 eV too low, and that of an oxide of Al and Ti 1.5 eV too high. So a change in the barrier for electrons between insulators was no better than predicting none.", "caveats": ["By our own rule, a cell is partly crystallised if its cations' strongest Bragg peak is over half a perfect crystal's. Glassy ones have 0.15 to 0.4 of it, and some lie between.", "The hybrid's gaps of these glasses can miss those of real films by about 2 eV either way. Silica's is 9.9 eV against a measured 8.9 (Afanas'ev and Stesmans, 2000), and MgO's barriers on GaN are 2.3 eV for holes and 0.1 for electrons, against a measured 1.2 and 2.8 (Supardan and colleagues, 2019)."], "quench_ps": 14.1, "partly_crystallised": false, "density_g_cm3": 6.251, "optical_permittivity_zz": 3.543, "gap_ev": {"r2scan": 4.159, "hse06": 5.264, "dielectric_dependent_pbe0": 6.341, "dielectric_dependent_pbe0_with_vibrations": 6.365}, "cations": {"Ga": {"anions_around": 4.667, "median_bond_angstrom": 1.909}, "Ta": {"anions_around": 5.619, "median_bond_angstrom": 1.957}}, "largest_force_left_ev_angstrom": 0.038, "structure_from_learned_potential": {"lattice_angstrom": [[11.348, 0.0, 0.0], [0.0, 11.348, 0.0], [0.0, 0.0, 11.348]], "sites_fractional": [["O", 0.7269, 0.737, 0.0319], ["O", 0.1948, 0.0462, 0.3822], ["Ga", 0.2223, 0.3557, 0.0788], ["Ga", 0.3612, 0.0144, 0.3877], ["O", 0.6442, 0.4535, 0.3961], ["O", 0.6221, 0.0012, 0.9444], ["O", 0.665, 0.5245, 0.1645], ["O", 0.1973, 0.8279, 0.9737], ["Ta", 0.7389, 0.0638, 0.83], ["Ga", 0.5294, 0.4281, 0.1208], ["O", 0.8204, 0.1406, 0.7043], ["Ta", 0.76, 0.5316, 0.303], ["O", 0.1466, 0.9319, 0.191], ["Ga", 0.4353, 0.0914, 0.6676], ["O", 0.4399, 0.3939, 0.8543], ["O", 0.0585, 0.9867, 0.6025], ["Ta", 0.5541, 0.5281, 0.5336], ["O", 0.5583, 0.7609, 0.2235], ["O", 0.6817, 0.3327, 0.5721], ["O", 0.1968, 0.1734, 0.6978], ["Ta", 0.8256, 0.2916, 0.63], ["O", 0.3908, 0.1634, 0.8127], ["O", 0.8845, 0.2026, 0.4871], ["Ta", 0.2997, 0.9129, 0.0862], ["Ta", 0.2134, 0.1445, 0.864], ["O", 0.1247, 0.2448, 0.4837], ["Ga", 0.9612, 0.2599, 0.1206], ["O", 0.4602, 0.8925, 0.4069], ["O", 0.5785, 0.7256, 0.8075], ["O", 0.9468, 0.3954, 0.5743], ["O", 0.436, 0.1613, 0.3622], ["O", 0.0878, 0.4616, 0.3479], ["Ga", 0.1082, 0.0996, 0.2451], ["Ta", 0.711, 0.7464, 0.6776], ["Ta", 0.5946, 0.8057, 0.3764], ["O", 0.0627, 0.3877, 0.1146], ["O", 0.4623, 0.3888, 0.5001], ["Ta", 0.0703, 0.5408, 0.2025], ["O", 0.494, 0.1463, 0.057], ["O", 0.0018, 0.8066, 0.4436], ["Ta", 0.4805, 0.5532, 0.8417], ["Ta", 0.7732, 0.4262, 0.9291], ["Ta", 0.8913, 0.7105, 0.0413], ["Ta", 0.8092, 0.054, 0.3954], ["O", 0.6904, 0.5899, 0.6205], ["O", 0.7084, 0.9076, 0.769], ["O", 0.2395, 0.2207, 0.1914], ["O", 0.315, 0.7486, 0.1424], ["O", 0.9523, 0.006, 0.3158], ["O", 0.619, 0.3484, 0.0036], ["O", 0.4381, 0.8616, 0.9919], ["O", 0.8235, 0.9789, 0.535], ["O", 0.702, 0.9356, 0.3406], ["O", 0.0279, 0.1114, 0.0945], ["Ta", 0.4071, 0.1941, 0.1917], ["Ga", 0.5991, 0.6711, 0.1017], ["O", 0.0812, 0.0499, 0.859], ["O", 0.4639, 0.5555, 0.6775], ["Ta", 0.5022, 0.2496, 0.9226], ["O", 0.49, 0.571, 0.0357], ["O", 0.6266, 0.1958, 0.8274], ["O", 0.5121, 0.3219, 0.2509], ["O", 0.9082, 0.8001, 0.1906], ["O", 0.8632, 0.4076, 0.3424], ["O", 0.8268, 0.3636, 0.7885], ["O", 0.9035, 0.5761, 0.1883], ["O", 0.3246, 0.623, 0.8877], ["O", 0.1855, 0.2858, 0.9356], ["O", 0.279, 0.0498, 0.9897], ["O", 0.8405, 0.3238, 0.0433], ["O", 0.065, 0.6437, 0.0405], ["O", 0.648, 0.8156, 0.5512], ["O", 0.8737, 0.7678, 0.6694], ["O", 0.3892, 0.3349, 0.0695], ["O", 0.3246, 0.0434, 0.5569], ["Ta", 0.5412, 0.8836, 0.8662], ["Ta", 0.9956, 0.336, 0.4216], ["O", 0.232, 0.5209, 0.1215], ["O", 0.0015, 0.2291, 0.2803], ["O", 0.5128, 0.6542, 0.4455], ["Ta", 0.2355, 0.6711, 0.02], ["O", 0.7414, 0.6779, 0.3669], ["Ta", 0.1631, 0.0995, 0.553], ["Ta", 0.5625, 0.2639, 0.4407], ["O", 0.5372, 0.1595, 0.5671], ["Ga", 0.9436, 0.877, 0.575], ["O", 0.4643, 0.9516, 0.7428], ["O", 0.112, 0.6931, 0.2669], ["O", 0.3702, 0.0162, 0.2097], ["O", 0.692, 0.1783, 0.3697], ["Ga", 0.9883, 0.9999, 0.9782], ["O", 0.643, 0.5157, 0.861], ["O", 0.9434, 0.8444, 0.9642], ["O", 0.8621, 0.5628, 0.9503], ["Ta", 0.0311, 0.8393, 0.2872], ["O", 0.8487, 0.0749, 0.9431]]}, "structure_after_r2scan": {"lattice_angstrom": [[11.4, 0.018, 0.202], [0.018, 11.082, 0.071], [0.202, 0.071, 11.533]], "sites_fractional": [["O", 0.7306, 0.7424, 0.031], ["O", 0.1885, 0.0474, 0.3846], ["Ga", 0.2239, 0.3502, 0.0769], ["Ga", 0.3571, 0.0028, 0.3863], ["O", 0.6459, 0.4399, 0.3981], ["O", 0.5823, 0.0573, 0.8935], ["O", 0.6574, 0.529, 0.1716], ["O", 0.2059, 0.8316, 0.9805], ["Ta", 0.7434, 0.0798, 0.821], ["Ga", 0.5259, 0.4321, 0.1245], ["O", 0.8267, 0.1517, 0.6978], ["Ta", 0.7547, 0.5254, 0.3013], ["O", 0.151, 0.9316, 0.195], ["Ga", 0.4043, 0.0977, 0.6658], ["O", 0.4575, 0.3883, 0.8671], ["O", 0.0566, 0.981, 0.6058], ["Ta", 0.5589, 0.5159, 0.5467], ["O", 0.566, 0.7624, 0.2287], ["O", 0.6658, 0.3489, 0.5901], ["O", 0.2363, 0.1514, 0.6934], ["Ta", 0.8173, 0.3122, 0.6258], ["O", 0.404, 0.1737, 0.8231], ["O", 0.8715, 0.2122, 0.4849], ["Ta", 0.3069, 0.9095, 0.0903], ["Ta", 0.2282, 0.1456, 0.8682], ["O", 0.1091, 0.2435, 0.5002], ["Ga", 0.9579, 0.2545, 0.1198], ["O", 0.462, 0.8839, 0.4066], ["O", 0.5691, 0.7335, 0.804], ["O", 0.9275, 0.4181, 0.5502], ["O", 0.4293, 0.1577, 0.3637], ["O", 0.0909, 0.4567, 0.3427], ["Ga", 0.11, 0.0974, 0.2411], ["Ta", 0.7071, 0.7456, 0.6793], ["Ta", 0.5983, 0.7988, 0.3809], ["O", 0.0613, 0.3826, 0.1108], ["O", 0.4541, 0.3898, 0.5036], ["Ta", 0.0639, 0.5345, 0.1992], ["O", 0.5136, 0.1429, 0.0787], ["O", 0.9992, 0.8002, 0.4392], ["Ta", 0.486, 0.5492, 0.849], ["Ta", 0.7727, 0.4149, 0.9215], ["Ta", 0.8917, 0.7055, 0.0383], ["Ta", 0.8073, 0.0549, 0.3994], ["O", 0.696, 0.5889, 0.6225], ["O", 0.6946, 0.9175, 0.7746], ["O", 0.236, 0.2154, 0.1894], ["O", 0.3214, 0.7445, 0.1399], ["O", 0.9478, 0.0032, 0.3175], ["O", 0.6217, 0.3513, 0.0184], ["O", 0.4537, 0.8733, 0.9962], ["O", 0.8253, 0.9799, 0.5373], ["O", 0.7049, 0.9343, 0.348], ["O", 0.0229, 0.103, 0.0927], ["Ta", 0.4061, 0.1922, 0.1954], ["Ga", 0.6001, 0.6783, 0.1012], ["O", 0.0919, 0.0559, 0.8595], ["O", 0.4692, 0.5498, 0.6862], ["Ta", 0.5228, 0.2346, 0.933], ["O", 0.4919, 0.5776, 0.0365], ["O", 0.6721, 0.2439, 0.8459], ["O", 0.4992, 0.3277, 0.2562], ["O", 0.9121, 0.8038, 0.182], ["O", 0.8675, 0.4013, 0.321], ["O", 0.8453, 0.3811, 0.7753], ["O", 0.9007, 0.5781, 0.1822], ["O", 0.3247, 0.6173, 0.8914], ["O", 0.1923, 0.2911, 0.9315], ["O", 0.2869, 0.0572, 0.9965], ["O", 0.8456, 0.3097, 0.0293], ["O", 0.068, 0.6362, 0.0352], ["O", 0.6491, 0.8181, 0.5546], ["O", 0.869, 0.7703, 0.6749], ["O", 0.3921, 0.3268, 0.0701], ["O", 0.3209, 0.0234, 0.5449], ["Ta", 0.5275, 0.8975, 0.8504], ["Ta", 0.9908, 0.3341, 0.4156], ["O", 0.2324, 0.5154, 0.1242], ["O", 0.0025, 0.2243, 0.2786], ["O", 0.5254, 0.6467, 0.456], ["Ta", 0.2365, 0.666, 0.0215], ["O", 0.7469, 0.6735, 0.3669], ["Ta", 0.1627, 0.0918, 0.5511], ["Ta", 0.5478, 0.2606, 0.4388], ["O", 0.5202, 0.1613, 0.571], ["Ga", 0.9433, 0.8706, 0.5711], ["O", 0.4242, 0.9485, 0.7455], ["O", 0.1106, 0.6902, 0.2547], ["O", 0.3686, 0.0108, 0.2158], ["O", 0.6834, 0.1783, 0.3781], ["Ga", 0.9903, 0.9979, 0.9715], ["O", 0.6498, 0.5206, 0.8618], ["O", 0.9518, 0.8382, 0.9566], ["O", 0.8585, 0.5541, 0.9552], ["Ta", 0.0274, 0.8372, 0.2832], ["O", 0.8433, 0.059, 0.9356]]}, "run_times": ["r²SCAN and HSE06 on the channel's crystal in our DFT code (4 atoms): 11 s on 16 vCPUs (Intel Xeon).", "melt, quench and vibrations of the glass with PET-MAD, 6 runs (96 atoms): 1,334 to 1,470 s each on 4 vCPUs (AMD EPYC).", "r²SCAN relaxation of the glass in our DFT code, 6 runs (96 atoms): 262 to 1,346 s each on 16 vCPUs (Intel Xeon).", "levels of the glass in our DFT code, once with HSE06 and twice with dielectric-dependent PBE0, 6 runs (96 atoms): 199 to 404 s each on 16 vCPUs (AMD EPYC).", "melt and quench of the insulator on the channel with PET-MAD, 10 runs (286 atoms): 1,028 to 1,871 s each on 16 vCPUs (AMD EPYC, Intel Xeon).", "r²SCAN relaxation of the stack in our DFT code, 10 runs (376 atoms): 336 to 898 s each on 16 vCPUs (AMD EPYC, Intel Xeon)."]}